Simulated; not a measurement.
{"formula": "CdInPS", "space_group": "R3m", "property": "point defect", "of": {"defect": "P vacancy"}, "method": {"name": "DD-RSH-CAM supercell at one k-point, with the atoms held where r²SCAN+rVV10 left them after a search in PBEsol, and corrected for its size", "program": "VASP 6.6.1, with our DFT code for the band gap and the permittivities, and pydefect 0.10.1 for the correction", "known_error": "Seven anion vacancies' levels were 0.2 eV from measured ones on average."}, "notes": ["Charges from +3 to −1 were calculated, in a supercell of 48 atoms whose images lie 11.0 Å apart. There, at one mean-value k-point, away from Γ, VASP relaxed 14 defect structures with PBEsol, and then, with r²SCAN+rVV10, the best at each charge that the defect held. A relaxation stops, often at its first step in the second functional, once it is predicted to gain under 4 meV more in the first or 8 meV in the second, and that gain is counted. One that runs out of steps may have up to 50 meV left. The size correction (after Kumagai and Oba) uses a static permittivity of 10.6 to 10.8 by axis.", "The remaining notes are on the crystal's structure and ground state.", "The gap in r²SCAN+rVV10 is typically 20 to 30% too narrow, by our tests."], "caution": "Some of these results are doubtful; see the notes after them.", "values": {"host_band_gap_eV": 1.78, "stable_charges": [3, 1, 0, -1], "further_charges_may_be_stable": true, "transition_levels": [{"charges": "+3/+1", "above_valence_band_eV": 0.49, "below_conduction_band_eV": 1.29}, {"charges": "+1/0", "above_valence_band_eV": 1.34, "below_conduction_band_eV": 0.45}, {"charges": "0/-1", "above_valence_band_eV": 1.51, "below_conduction_band_eV": 0.27}]}, "structure": {"cell": {"a": 4.148, "c": 20.371}, "sites": [["Cd", "3a", 0, 0, 0], ["In", "3a", 0, 0, 0.4966], ["P", "3a", 0, 0, 0.1242], ["S", "3a", 0, 0, 0.6208]], "relaxed_in": "r²SCAN+rVV10", "starting_structure": "a calculated one, made by putting other elements into a structure from the Materials Project or the Crystallography Open Database and relaxing it with the learned potential PET-OMat"}, "ground_state": {"method": "r²SCAN+rVV10", "program": "our DFT code", "energy_above_hull_meV_per_atom": 12, "magnetic_order": "none"}, "notes_on_the_results": {"notes": ["VASP then ran DD-RSH-CAM on five of the defect's structures and on the perfect cell, with the atoms held. Those are the states that were stable in r²SCAN or might become so, and the hybrid hasn't tested any other charge. The valence-band top is the perfect cell's highest level, moved by r²SCAN's step from its k-point to the true top, and the gap of 1.8 eV is DD-RSH-CAM's by our DFT code. DD-RSH-CAM's share of exact exchange falls from 100% at short range to 14% at long range, which is the inverse of the crystal's electronic permittivity, and is half way between at 0.4 Å.", "As the Fermi level rises through the gap, the defect's charge goes from +3 to +1, then 0, then −1. (+3/+1) lies 0.49 eV above the valence-band top and 1.29 eV below the conduction-band bottom. It takes more than one electron at once (negative U), and there the charge +2 lies 0.31 eV higher. (+1/0) lies 1.34 eV above the valence-band top and 0.45 eV below the conduction-band bottom. (0/−1) lies 1.51 eV above the valence-band top and 0.27 eV below the conduction-band bottom.", "Counting from the valence-band top, the study from r²SCAN+rVV10's energies, in HSE06's gap of 1.6 eV, has (+3/+1) at 0.20 eV; (+1/0) at 1.03 eV; (0/−1) at 1.22 eV. That puts (+3/+1) 1.38 eV, (+1/0) 0.55 eV and (0/−1) 0.36 eV below HSE06's conduction-band bottom.", "At a charge of +3, its 3 nearest In (at first 2.52 Å away) move about 0.6 Å outwards, and its nearest Cd (at first 2.53 Å away) moves about 0.7 Å outwards. At a charge of +1, its 3 nearest In (at first 2.52 Å away) move by up to 0.6 Å outwards and 0.5 Å inwards, and its nearest Cd (at first 2.53 Å away) moves about 0.65 Å outwards. At a charge of 0, with one unpaired electron and 54% of the atoms' spin on two In, its 3 nearest In (at first 2.52 Å away) move by 0.3 to 0.6 Å inwards, and its nearest Cd (at first 2.53 Å away) moves about 0.65 Å outwards. At a charge of −1, its 3 nearest In (at first 2.52 Å away) move by 0.3 to 0.8 Å inwards, and its nearest Cd (at first 2.53 Å away) moves about 0.6 Å outwards.", "The study in r²SCAN has these doubts, which the hybrid hasn't tested. With the Fermi level at the valence-band top, S on P's site and a distant vacancy of S together cost 1.3 eV less, so there this vacancy may turn into such a pair.", "The charge 0 is stable by only 0.08 eV, which is within this method's error, so it may not be stable at all."]}, "run_times": {"this_property": ["Our DFT code, r²SCAN DFPT permittivity and Born charges with their ground state (4 atoms, 256 k-points, 864-point k-mesh for the density and further k-points of its own for the field's response): 66 s on 4 vCPUs (AMD EPYC).", "Our DFT code, RPA@r²SCAN dielectric matrix at one q-point with its ground state (4 atoms, 4 k-points, 908 empty bands, 150 eV screening cutoff): 6 s on 16 vCPUs (AMD EPYC).", "Our DFT code, DD-RSH-CAM single point (4 atoms, 196 k-points): 31 s on 16 vCPUs (AMD EPYC).", "Our DFT code, r²SCAN single point, 2 runs (4 atoms): 5 s (108 k-points) and 9 s (392 k-points) on 4 vCPUs (AMD EPYC).", "Our DFT code, r²SCAN single point with band energies, 2 runs (4 atoms, 108 k-points): 5 s (bands at 3 k-points) and 8 s (bands at 68 k-points) on 4 vCPUs (AMD EPYC).", "Our DFT code, HSE06 single point (4 atoms, 196 k-points): 12 s on 16 vCPUs (AMD EPYC).", "Our DFT code, r²SCAN single point with band energies (4 atoms, 196 k-points, bands at 4 k-points): 5 s on 4 vCPUs (AMD EPYC 9R45).", "Our DFT code, r²SCAN DFPT Γ-point phonons, permittivity and Born charges with their ground state (4 atoms, 256 k-points, 864-point k-mesh for the density and further k-points of its own for the field's response): 62 s on 4 vCPUs (Intel Xeon 6975P-C).", "pydefect, finite-size charge corrections, 19 runs: 2 to 4 s each on 4 vCPUs (AMD EPYC), summing to 49 s.", "Its runs, timed or not, include those on the perfect crystal, and the semilocal search for the defect's structures."]}}